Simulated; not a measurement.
{"formula": "LaCuOS", "space_group": "P4/nmm", "property": "relaxed structure and ground state", "method": {"name": "LAK", "program": "VASP 6.6.1", "in_general": "The crystal is relaxed with density functional theory in VASP, a plane-wave PAW code, using LAK, a meta-GGA functional, with spin. DFT starts from a learned potential's guess (PET-MAD or PET-OMat) where that lies near the starting structure, and from the starting structure too where the guess goes far. A few collinear magnetic orders are tried wherever a moment survives, and the relaxation keeps the starting symmetry unless such an order lowers it. All this is at 0 K, for perfectly ordered crystals, without zero-point energy, spin–orbit coupling, a Hubbard U or long-range dispersion forces. VASP gives the energies, forces and stresses, and our own optimiser moves the atoms and the cell, with the stress corrected for the finite cutoff."}, "structure": {"origin_choice": 2, "cell": {"a": 4.027, "c": 8.699}, "sites": [["La", "2c", 0.25, 0.25, 0.3539], ["Cu", "2a", 0.75, 0.25, 0], ["O", "2b", 0.75, 0.25, 0.5], ["S", "2c", 0.25, 0.25, 0.8405]], "relaxed_in": "LAK", "starting_structure": "a measured one from the Crystallography Open Database", "before_relaxation": {"space_group": "P4/nmm", "origin_choice": 2, "cell": {"a": 3.996, "c": 8.517}, "sites": [["La", "2c", 0.25, 0.25, 0.3522], ["Cu", "2a", 0.75, 0.25, 0], ["O", "2b", 0.75, 0.25, 0.5], ["S", "2c", 0.25, 0.25, 0.839]]}}, "values": {"volume_Å3_per_atom": 17.63, "density_g_per_cm3": 5.9, "formation_energy_eV_per_atom": -2.264, "band_gap_eV": 2.13, "least_direct_gap_eV": 2.13, "magnetic_order": "none"}, "measured": ["Measured at an unlisted temperature: a = 3.996 Å and c = 8.517 Å (Ueda and Hosono, Thin Solid Films 411, 115, 2002; COD 1532334). The relaxed volume is 3.7% larger. In the measured cell, the relaxed fractional coordinates put every atom within 0.02 Å of its measured place."], "notes_on_the_results": {"notes": ["Relaxed LaCuOS: space group P4/nmm, 8 atoms in the primitive cell, 17.63 Å³ per atom, 5.90 g/cm³", "Neighbours: La has 4 O at 2.38 Å and 4 S at 3.31 Å. Cu has 4 S at 2.44 Å and 4 Cu at 2.85 Å [CuS₄ tetrahedron]. O has 4 La at 2.38 Å. S has 4 Cu at 2.44 Å and 4 La at 3.31 Å. The shortest La–Cu distance is 3.68 Å and La–La 3.82 Å.", "Formation energy: −2.264 eV per atom, from double hcp La (space group P6_3/mmc, antiferromagnetic in LAK, unlike the real metal), fcc Cu (space group Fm-3m), O₂ molecules and orthorhombic S₈ (space group Fddd).", "Magnetism: no moments survive from a start with parallel spins.", "Band gap (LAK): 2.13 eV, direct, at Γ."]}, "run_times": {"this_calculation": ["VASP, LAK single point, 2 runs (8 atoms): 2.1 min (75 k-points, spin-polarised, light settings) and 3.2 min (144 k-points) on 4 vCPUs (AMD EPYC).", "The learned potential PET-OMat, finite-difference Hessian to precondition DFT's relaxation (8 atoms): 8 s on 4 vCPUs (AMD EPYC).", "VASP, LAK relaxation (8 atoms, 75 k-points, 4 steps): 5.1 min on 4 vCPUs (AMD EPYC).", "VASP, LAK single point with band energies (8 atoms, 64 k-points, bands at 66 k-points): 7.1 min on 4 vCPUs (AMD EPYC).", "Together these used 71 vCPU-minutes."]}}